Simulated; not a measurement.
{"formula": "Ir2P", "space_group": "Fm-3m", "property": "Raman spectrum", "method": {"name": "harmonic modes at Γ, from force constants by perturbation theory in r²SCAN", "program": "The DFT code, with our own scripts for the modes and their symmetries", "known_error": "In our tests on 8 metals, half of 23 measured Raman lines were met within 2.1%, but three were 13 to 15% off."}, "notes": ["The lines' areas aren't calculated.", "The k-points can move a metal's low modes far: in our tests a denser mesh raised one by half in one metal, and made a large imaginary one real in another.", "The values leave out spin–orbit coupling."], "caution": "Some of these results are doubtful; see the notes after them.", "structure": {"cell": {"a": 5.548}, "sites": [["Ir", "8c", 0.25, 0.25, 0.25], ["P", "4a", 0, 0, 0]], "relaxed_in": "r²SCAN", "starting_structure": "a measured one from the Crystallography Open Database"}, "values": {"lines_allowed_by_symmetry": 1, "strongest_line_cm-1": 189, "strongest_line_percent_of_area": null, "strongest_line_efficiency_1e-9_per_cm_per_sr": null, "total_efficiency_1e-9_per_cm_per_sr": null, "lines": [{"frequency_cm-1": 189, "symmetry": "T2g", "kinetic_energy_and_motion": "Ir 100%"}], "optical_modes_by_where_symmetry_allows_them": {"Raman": "T2g", "infrared": "T1u"}}, "ground_state": {"method": "r²SCAN", "program": "dft", "energy_above_hull_meV_per_atom": 0, "magnetic_order": "none"}, "notes_on_the_results": {"notes": ["In r²SCAN the crystal has no gap, so any laser would be in resonance.", "A separate calculation of its harmonic spectrum, by frozen waves, found no imaginary mode at its own wavevectors."]}, "run_times": {"this_property": ["r²SCAN DFPT Γ-point phonons with their ground state (3 atoms, 17×17×17 k-mesh): 70 s on 16 vCPUs (AMD EPYC)."]}}